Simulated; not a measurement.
{"formula": "CsNaSr2Cl6", "space_group": "R3", "property": "spin–orbit splittings at the band edges", "method": {"name": "r²SCAN with spin–orbit coupling", "program": "dft", "known_error": "In our tests on 11 semiconductors with no atom heavier than tellurium, r²SCAN's split-off energies were typically 5% under the measured ones (in Carrier and Wei, arXiv:cond-mat/0403409), while its gaps are usually too narrow, and its spin splittings have had only one test against measurement (Sakano et al., arXiv:1205.3005)."}, "notes": ["The bands, and so the gap, were made self-consistent with spin–orbit coupling, with no atom moved.", "Coordinates of k are in the reciprocal axes of the conventional cell.", "The remaining notes are on the crystal's structure and ground state.", "The gap of a halide in r²SCAN+rVV10 is typically 25 to 35% too narrow, by our tests."], "values": {"r²SCAN_gap_without_the_coupling_eV": 5.81, "r²SCAN_gap_with_the_coupling_eV": 5.78, "valence_top_at": "near k = (0, 0, 0.5)", "conduction_bottom_at": "Γ", "valence_spin_splitting_meV": 56, "valence_spin_splitting_coefficient_α_eV_Å": 0.26, "conduction_spin_splitting_meV": 0, "conduction_spin_splitting_coefficient_α_eV_Å": "under 0.05"}, "structure": {"cell": {"a": 7.534, "c": 19.682}, "sites": [["Cs", "3a", 0, 0, 0], ["Na", "3a", 0, 0, 0.4593], ["Sr", "3a", 0, 0, 0.2577], ["Sr", "3a", 0, 0, 0.7717], ["Cl", "9b", 0.0083, 0.3536, 0.52], ["Cl", "9b", 0.0202, 0.5719, 0.0247]], "relaxed_in": "r²SCAN+rVV10", "starting_structure": "a calculated one from the Alexandria database"}, "ground_state": {"method": "r²SCAN+rVV10", "program": "dft", "energy_above_hull_meV_per_atom": 79, "magnetic_order": "none"}, "notes_on_the_results": {"notes": ["Without the coupling, neither edge is a threefold level that lies clear of the other bands, so no split-off energy is given.", "Spins at the valence edge: the band's two branches lie 56 meV apart. The edge lies 0.160 Å⁻¹ from Γ, where time reversal makes them meet, and 22 meV higher than the band there. Near Γ they part by 2αk, with a linear coefficient α of 0.26 eV Å along [0 0 1] and next to nothing across it. The spins keep mostly to one axis, along [0 0 1]. Their component along it makes up 100% of their squared length, with each direction of k weighted by its splitting squared. Rashba's pattern makes up 0% of the spins' squared length, with the same weights.", "Spins at the conduction edge: the band's two branches lie within 1 meV of each other. Near Γ they have no splitting that is linear in k, or one with a coefficient under 0.05 eV Å."]}, "run_times": {"this_property": ["r²SCAN single point, 2 runs (10 atoms): 13 s (3×3×3 k-mesh) and 16 s (5×5×5 k-mesh) on 4 vCPUs (Intel Xeon).", "r²SCAN single point with band energies, 2 runs (10 atoms, 3×3×3 k-mesh): 23 s (bands at 32 k-points) and 31 s (bands at 51 k-points) on 4 vCPUs (Intel Xeon).", "r²SCAN+SOC single point with band energies (10 atoms, 3×3×3 k-mesh, with a search for the band edges over many further k-points): 29 s on 16 vCPUs (Intel Xeon).", "Together these used 13 vCPU-minutes."]}}